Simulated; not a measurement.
{"formula": "SrMn(SeO3)2", "space_group": "P2_1/c", "property": "relaxed structure and formation energy", "method": {"name": "r²SCAN+U (U = 1.7 eV on Mn)", "program": "dft", "known_error": "On oxides and halides with a U in our tests, it missed measured formation enthalpies by 0.03 eV per atom and volumes by 1% on average. Its competing phases and elements may have used any of our builds. Put on one zero, their energies agreed within 0.13 meV per atom in nine of ten, but about one magnetic run in fifty ended in another state."}, "notes": ["A learned potential took the relaxation's first steps, and DFT finished it. No distortion of lower symmetry was looked for, except any that an order of spins or orbitals brings, so the crystal may be unstable against one.", "The hull is built from a list of measured and predicted phases of these elements, in the same method. Most of those were relaxed by a learned potential and then loosely by DFT, which in a few left the potential's cell as it was.", "The energies of the metals with a U, and of O₂, F₂ and Cl₂, each have a shift that is fitted to measured formation enthalpies.", "A label such as Se1 counts that element's sites, in the structure's order.", "The formation energy is relative to fcc Sr (ferromagnetic in r²SCAN, unlike the real metal; the moments lower that metal by about 8 meV per Sr atom), Mn's fitted energy, trigonal Se and O₂'s fitted energy.", "Our list of phases has no other structure of this formula, so none was compared.", "Its gap is called direct or indirect in the zone of the magnetic cell, which is twice as large as the crystal's primitive cell and folds its bands.", "In our tests on oxides, the gap in r²SCAN with a U missed measured ones by 0.5 eV on average, and was about as often too wide as too narrow.", "r²SCAN+U can choose the wrong magnetic order, or give one to a crystal that really has none."], "values": {"formation_energy_eV_per_atom": -1.801, "energy_above_hull_meV_per_atom": 0, "band_gap_eV": 3.89, "gap_is_direct": true, "least_direct_gap_eV": 3.89, "density_g_per_cm3": 4.14, "volume_Å3_per_atom": 15.9, "magnetic_order": "antiferromagnetic", "kind_of_order_is_decided_in_this_method": true, "net_moment_μB_per_formula_unit": 0.0, "dimensions_of_bonding": 3, "is_polar": false, "nearest_neighbours_Å": {"Se–O": 1.7, "Mn–O": 2.1, "Sr–O": 2.47}, "neighbours": {"Sr": "9 O at 2.47 to 2.99 Å", "Mn": "6 O at 2.10 to 2.48 Å", "Se1 and Se2": "3 O at 1.70 to 1.73 Å [SeO₃ trigonal pyramid]", "O1 and O3": "1 Se at 1.70 Å, 1 Mn at 2.10 to 2.16 Å (Se–O–Mn 105 to 123°) and 1 Sr at 2.77 to 2.99 Å", "O2": "1 Se at 1.70 Å, 1 Mn at 2.23 Å and 1 Sr at 2.47 Å", "O4": "1 Se at 1.72 Å, 1 Mn at 2.22 Å (Se–O–Mn 98°) and 2 Sr at 2.57 and 2.73 Å", "O5": "1 Se at 1.70 Å and 3 Sr (1 at 2.61, 1 at 2.64 and 1 at 2.69 Å)", "O6": "1 Se at 1.73 Å, 2 Mn at 2.16 and 2.48 Å and 1 Sr at 2.88 Å"}, "shortest_distances_of_other_pairs_Å": {"Sr–Mn": 3.76}, "lowest_mixture_of_other_formulas": [{"formula": "MnSeO3", "space_group": "P2_1/c", "share_of_atoms": 0.5, "formation_energy_eV_per_atom": -1.451, "structure_is_from": "the Materials Project"}, {"formula": "SrSeO3", "space_group": "P2_1/m", "share_of_atoms": 0.5, "formation_energy_eV_per_atom": -2.141, "structure_is_from": "the Materials Project"}], "energy_above_that_mixture_meV_per_atom": -5}, "measured": ["Measured at 298 K: a = 4.443 Å, b = 14.800 Å, c = 10.284 Å and β = 111.46° (Johnston and Harrison, Acta Crystallographica C, 2002; COD 2012575). The relaxed volume is 1.1% larger. In the measured cell, the relaxed fractional coordinates put every atom within 0.11 Å of its measured place.", "Measured: volume 15.74 Å³/atom (298 K, diffraction)."], "structure": {"cell": {"a": 4.467, "b": 14.817, "c": 10.333, "beta": 111.58}, "sites": [["Sr", "4e", 0.2054, 0.1167, 0.4621], ["Mn", "4e", 0.0169, 0.1549, 0.7841], ["Se", "4e", 0.1414, 0.6981, 0.4288], ["Se", "4e", 0.4519, -0.0014, 0.2226], ["O", "4e", 0.0742, 0.5114, 0.7246], ["O", "4e", 0.0962, 0.2012, 0.243], ["O", "4e", 0.1273, 0.1998, 0.9893], ["O", "4e", 0.2318, 0.6885, 0.9391], ["O", "4e", 0.3452, 0.5328, 0.1108], ["O", "4e", 0.4608, 0.1157, 0.7623]], "relaxed_in": "r²SCAN+U (U = 1.7 eV on Mn)", "before_relaxation": {"source": "a measured one from the Crystallography Open Database", "space_group": "P2_1/c", "cell": {"a": 4.443, "b": 14.8, "c": 10.284, "beta": 111.46}, "sites": [["Sr", "4e", 0.2068, 0.1163, 0.4653], ["Mn", "4e", 0.0169, 0.1524, 0.792], ["Se", "4e", 0.1423, 0.6999, 0.422], ["Se", "4e", 0.4523, 0.001, 0.2174], ["O", "4e", 0.0735, 0.5078, 0.7158], ["O", "4e", 0.095, 0.2035, 0.2489], ["O", "4e", 0.1283, 0.1989, 0.9977], ["O", "4e", 0.2296, 0.687, 0.9338], ["O", "4e", 0.3481, 0.5328, 0.1149], ["O", "4e", 0.465, 0.1132, 0.7711]]}}, "notes_on_the_results": {"notes": ["Through its 9 O, Sr shares edges with 4 Sr, 3 Mn and 3 Se, and corners with 1 Mn and 3 Se. Through its 6 O, Mn shares edges with 3 Sr and 2 Se, and corners with 1 Sr, 2 Mn (Mn–O–Mn 149°) and 2 Se. Through its 3 O, Se1 shares edges with 1 Sr and 1 Mn, and corners with 2 Sr and 1 Mn. Through its 3 O, Se2 shares edges with 2 Sr and 1 Mn, and corners with 1 Sr and 1 Mn.", "The relaxed crystal is itself among the listed phases, one from the Materials Project, and the Materials Project or the COD lists a sample in its space group.", "Occupations of the d shells' natural orbitals, out of 1 for each spin, with U = 1.7 eV on Mn: Mn, majority 1.00 × 3, 0.99 × 2 and minority 0.09, 0.07, 0.04, 0.03, 0.02."]}, "run_times": {"relaxation_and_ground_state": ["The learned potential PET-OMat, first guess at the structure, which DFT may not use (40 atoms): 16 s on 4 vCPUs (AMD EPYC).", "r²SCAN+U single point, 20 runs (spin-polarised): from 14 s (40 atoms, 24 k-points, light settings) to 82 s (80 atoms, 40 k-points) on 16 vCPUs, summing to 11 min.", "r²SCAN+U relaxation (40 atoms, 16 k-points, spin-polarised, 7 steps): 56 s on 16 vCPUs (AMD EPYC).", "r²SCAN+U single point with band energies, 2 runs (80 atoms, 40 k-points, spin-polarised): 2.4 min (bands at 21 k-points) and 3.1 min (bands at 37 k-points) on 16 vCPUs (AMD EPYC).", "Together these used 4.5 vCPU-hours."]}}